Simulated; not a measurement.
{"formula": "WO3", "space_group": "P6/mmm", "property": "electronic permittivity and Born charges", "method": {"name": "HSE06 perturbation theory, with the ions held, on the structure from r²SCAN", "program": "dft", "known_error": "In our tests of HSE06 on 19 crystals without moments, the electronic permittivity was typically 2% from the measured one, and at worst 35% too low."}, "notes": ["The indices and the reflectance, at normal incidence, hold well below the gap and above the vibrations, and the polarisability is by Clausius and Mossotti's relation. A single permittivity is a mean over directions, and the single index and the reflectance follow from the mean electronic permittivity. The principal indices are listed lowest first, and the birefringence is their spread.", "Tensors have x along a and y in the plane of a and b, and a Born tensor is that of the atom at its site's listed position, with a row for each direction of the field. An element's sites are numbered in the structure's order.", "The values leave out spin–orbit coupling."], "caution": "Some of these results are doubtful; see the notes after them.", "structure": {"cell": {"a": 7.381, "c": 3.797}, "sites": [["W", "3f", 0.5, 0, 0], ["O", "3g", 0.5, 0, 0.5], ["O", "6l", 0.2142, 0.4284, 0]], "relaxed_in": "r²SCAN", "starting_structure": "a calculated one from the Materials Project"}, "values": {"electronic_permittivity": 5.9, "refractive_index": 2.43, "principal_refractive_indices": [2.396, 2.396, 2.497], "birefringence": 0.101, "reflectance_below_the_gap": 0.174, "electronic_polarisability_Å3_per_formula_unit": 8.85, "electronic_permittivity_tensor": [[5.74, 0, 0], [0, 5.74, 0], [0, 0, 6.24]], "born_charges_e": [{"site": "W", "mean": 11.69, "tensor": [[8.37, 0, 0], [0, 14.2, 0], [0, 0, 12.5]]}, {"site": "O1", "mean": -4.09, "tensor": [[-1.16, 0, 0], [0, -1.88, 0], [0, 0, -9.24]]}, {"site": "O2", "mean": -3.8, "tensor": [[-8.47, 0, 0], [0, -1.3, 0], [0, 0, -1.63]]}]}, "measured": ["Measured on WO3 (P21/c): electronic permittivity 5 (300 K).", "Measured on WO3 (P21/c): refractive index 2.5 (single crystal, 298 K, mean of principal indices, modified Chaulnes method).", "Measured on WO3 (P21/c): size of the birefringence 0.42 (single crystal, 298 K, maximum birefringence, modified Chaulnes method)."], "ground_state": {"method": "r²SCAN", "program": "dft", "energy_above_hull_meV_per_atom": 48, "magnetic_order": "none"}, "notes_on_the_results": {"notes": ["Where the gap without exact exchange is narrow or closed, as it is here, HSE06's electronic permittivity can be far off.", "The structure's stability wasn't tested in HSE06. In r²SCAN a vibration at Γ is imaginary, at 313i cm⁻¹.", "The remaining notes are on the crystal's structure and ground state.", "The crystal lies 48 meV per atom above another structure of this formula, a measured one (COD 2106293) in space group P-1.", "At its size, the gap in r²SCAN is typically 20 to 40% too narrow, by our tests, and can be under half the real one."]}, "run_times": {"this_property": ["HSE06 single point (12 atoms, 45 k-points): 10 s on 16 vCPUs (AMD EPYC).", "HSE06 DFPT permittivity and Born charges with their ground state (12 atoms, 45 k-points, 360-point k-mesh for the field's response in a reduced basis, 16-point k-mesh for the exact exchange in that response): 12 min on 16 vCPUs (AMD EPYC).", "Together these used 3.1 vCPU-hours."]}}